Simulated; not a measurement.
{"formula": "FrBi2Cl7", "space_group": "Cmmm", "property": "Bader charges", "method": {"name": "r²SCAN+rVV10, with Bader's analysis of the density", "program": "our DFT code", "known_error": "In our tests on over 100 crystals, our DFT code's and VASP's mean charges of an element differed by 0.01 e in the median, and by about 0.3 e at most, in perchlorates, where our DFT code's match a calculation with all the electrons."}, "notes": ["A Bader charge is not an oxidation state: in a salt it's usually smaller, and in an alloy it also counts how the atoms share the space.", "Our own script averages the atoms' charges, and gives any maximum of the density on a bond between two like atoms of a non-metal or metalloid to those atoms.", "The values leave out spin–orbit coupling.", "The remaining notes are on the crystal's structure and ground state.", "Nearly all the compounds of Fr from which the hull is built are copies of like elements' compounds, so a missing competing phase is likelier than usual.", "Without spin–orbit coupling, the gap in r²SCAN+rVV10 of a compound of Pb, Bi or Po can be far wider than the real one, as it is in PbTe and Bi₂Te₃.", "With spin–orbit coupling a gap in r²SCAN+rVV10 is usually too narrow, so it needn't be nearer the real one than the gap without."], "structure": {"cell": {"a": 8.625, "b": 13.875, "c": 5.406}, "sites": [["Fr", "2a", 0, 0, 0], ["Bi", "4j", 0, 0.3003, 0.5], ["Cl", "2c", 0.5, 0, 0.5], ["Cl", "4i", 0, 0.2856, 0], ["Cl", "8q", 0.188, 0.138, 0.5]], "relaxed_in": "r²SCAN+rVV10", "starting_structure": "a guess, made by putting other elements into another crystal's structure, with its cell estimated from like compounds, by learned potentials and a fit to DFT's volumes"}, "values": {"mean_charges_e": {"Fr": 0.91, "Bi": 1.8, "Cl": -0.64}, "mean_basin_volumes_Å3": {"Fr": 43.4, "Bi": 19.5, "Cl": 31.9}}, "ground_state": {"method": "r²SCAN+rVV10", "program": "our DFT code", "energy_above_hull_meV_per_atom": 35, "magnetic_order": "none"}, "notes_on_the_results": {"notes": ["The basins leave out 6% of the cell, where the density is under 0.001 electrons per bohr³."]}, "run_times": {"this_property": ["Our DFT code, r²SCAN+rVV10 single point with Bader charges (10 atoms, 120 k-points): 45 s on 4 vCPUs (Intel Xeon)."]}}